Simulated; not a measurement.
{"formula": "C10H19NO", "space_group": "P2_1", "property": "refractive index and optical absorption", "method": {"name": "r²SCAN+rVV10 by independent particles, moved to HSE06's gap, without excitons, local fields, phonons or spin–orbit coupling", "program": "dft", "known_error": "In our tests on three crystals of molecules or rare-gas atoms the refractive index was 6 to 9% too high, partly because their relaxed cells are denser than the measured ones."}, "notes": ["The onsets rest on HSE06's gap, which is too narrow in such crystals, and leave out excitons, which lower a real edge and so take back much of that error, or reverse it. In our two tests, that gap lay 0.3 and 0.4 eV above the measured edge of absorption.", "The remaining notes are on the crystal's structure and ground state.", "In a crystal of molecules, the gap in r²SCAN+rVV10 was typically 35 to 45% narrower than by G₀W₀ in our tests."], "structure": {"cell": {"a": 5.01, "b": 8.633, "c": 10.852, "beta": 98.52}, "sites": [["C", "2a", 0.0208, 0, 0.2575], ["C", "2a", 0.101, 0.8017, 0.4458], ["C", "2a", 0.1275, 0.5552, 0.314], ["C", "2a", 0.1685, 0.0134, 0.1438], ["C", "2a", 0.19, 0.8617, 0.0704], ["C", "2a", 0.2008, 0.9425, 0.3772], ["C", "2a", 0.2448, 0.6477, 0.4294], ["C", "2a", 0.2873, 0.7326, 0.1605], ["C", "2a", 0.2897, 0.4098, 0.2963], ["C", "2a", 0.3732, 0.8806, 0.9717], ["H", "2a", 0.0143, 0.3321, 0.9744], ["H", "2a", 0.0781, 0.0214, 0.6745], ["H", "2a", 0.059, 0.6145, 0.7243], ["H", "2a", 0.1036, 0.1897, 0.8239], ["H", "2a", 0.1173, 0.287, 0.5819], ["H", "2a", 0.0663, 0.0975, 0.0774], ["H", "2a", 0.156, 0.4251, 0.7648], ["H", "2a", 0.1305, 0.8271, 0.5456], ["H", "2a", 0.1965, 0.3449, 0.2147], ["H", "2a", 0.2296, 0.0394, 0.4426], ["H", "2a", 0.2354, 0.5733, 0.5103], ["H", "2a", 0.2991, 0.9717, 0.906], ["H", "2a", 0.2994, 0.3348, 0.3779], ["H", "2a", 0.3882, 0.7731, 0.92], ["H", "2a", 0.3727, 0.0584, 0.1735], ["H", "2a", 0.4029, 0.9165, 0.3558], ["H", "2a", 0.459, 0.6697, 0.4266], ["H", "2a", 0.4236, 0.4129, 0.985], ["H", "2a", 0.4945, 0.44, 0.2829], ["O", "2a", 0.4698, 0.2082, 0.804], ["N", "2a", 0.0893, 0.6533, 0.2028]], "relaxed_in": "r²SCAN+rVV10", "starting_structure": "a measured one from the Crystallography Open Database"}, "values": {"refractive_index_at_long_wavelengths": 1.6, "electronic_permittivity": 2.57, "refractive_index_at_589_nm": 1.62, "refractive_index_at_589_nm_by_polarisation": {"perpendicular to the ab plane": 1.59, "along b": 1.6, "along a": 1.65}, "birefringence_at_long_wavelengths": 0.057, "birefringence_at_589_nm": 0.061, "abbe_number": 64, "onset_of_direct_absorption_at_1_per_μm_eV": 6.46, "onset_above_band_gap_eV": 0.04, "onset_of_direct_absorption_at_10_per_μm_eV": 6.81, "direct_absorption_at_589_nm_per_μm": 0, "efficiency_of_an_ideal_solar_cell_0.5_μm_thick_by_direct_absorption_percent": 0.0}, "ground_state": {"method": "r²SCAN+rVV10", "program": "dft", "energy_above_hull_meV_per_atom": 74, "magnetic_order": "none"}, "notes_on_the_results": {"notes": ["Every transition is moved up by 1.23 eV, which makes the least direct gap 6.42 eV, as in HSE06. That is also its band gap.", "The transition across r²SCAN+rVV10's least direct gap, at Γ, is weak: its Kane energy 2|p|²/m is 0.24 eV, as a mean over polarisations. The first transition at that point whose mean Kane energy is 1 eV or more lies 0.42 eV higher.", "Some polarisation reaches 1 per μm at 6.42 eV, and at 6.84 eV all of them do, a spread of 0.42 eV. The first polarisation lies at 16° from a and the last at 22° from c, 87° apart.", "Up to 13 eV, the mean ε₂, smoothed by 0.1 eV, has peaks of 1.1 at 7.0 eV and 2.0 at 9.7 eV.", "The remaining notes are on the crystal's structure and ground state.", "Its volume ends 9% smaller than in the measured structure from which it began. The calculation leaves out thermal and zero-point expansion."]}, "run_times": {"this_property": ["HSE06 single point with band energies (62 atoms, 16 k-points, bands at 4 k-points): 32 s on 16 vCPUs (AMD EPYC).", "r²SCAN+rVV10 single point with independent-particle optics (62 atoms, 40 k-points, 20-point k-mesh for the optics, 198 bands, k·p interpolation between the k-points): 41 s on 16 vCPUs (AMD EPYC).", "r²SCAN+rVV10 single point with independent-particle optics (62 atoms, 40 k-points, 1 k-point for the optics, 92 empty bands): 27 s on 16 vCPUs (AMD EPYC).", "Together these used 27 vCPU-minutes."]}}